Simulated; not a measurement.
{"material": "amorphous ZrO₂", "defect": "interstitial Li", "method": "These results are calculated by density functional theory, in the hybrid HSE06 unless a key names another functional. The film is modelled by 6 periodic cells, with no surface, which were chosen from 12 for a low energy and a wide gap. First the learned potential PET-MAD-S 1.6 quenched them from the melt at about 70 K/ps, with springs to keep hot anions from pairing. r²SCAN then aged each by keeping whichever of over 100 local disturbances lowered it, and r²SCAN+rVV10 relaxed it to zero stress. Plain r²SCAN then relaxed its atoms once more. Each site is a random hollow of a cell. The film only relaxes about the defect, and isn't melted or annealed with it, so an impurity that was there during growth may be bonded otherwise. The search can move the defect by a bond or more, and to another place at each charge. Our plane-wave PAW DFT code relaxed each charge at fixed volume and spin, first in r²SCAN (500 eV) from distorted starts and from the neighbouring charges' structures, and then in HSE06 (450 eV) from the best of those, at Γ. Spin–orbit coupling and zero-point motion are left out. Charged cells have Kumagai and Oba's correction, and vertical levels that of Gake et al., both in our own code, with the film's dielectric constants from perturbation theory in r²SCAN, at Γ in one to three of its cells.", "known_error": "In our tests, mostly on vacancies, H and main-group guests in oxides and nitrides, a site's thermodynamic level in HSE06 moved by 0.05 eV in VASP at the same structures (root mean square), by 0.2 in a cell four times as large, and by 0.2 with 60% more starts, which moved a mean of six sites by 0.1. Most hardly moved, and a few by 1 eV or more. Those starts moved HSE06's vertical levels by 0.4 eV, and formation energies in both HSE06 and r²SCAN by 0.2, apart from two sites in Si₃N₄. Where we compared them, HSE06's gaps of such cells lay from about 1.5 eV under measured ones (SiO₂ and AlN) to about 1 over (Nb₂O₅), so whether a level near an edge is in a real film's gap isn't settled.", "check_against_measurements": "In HSE06, eleven vertical levels in amorphous oxides were 0.9 eV from measured absorption, photoemission and detrapping energies (root mean square), which misses our bar of 0.6, though an absorption also has the attraction that these leave out. The error in a change was 1.2 eV, against 2.1 for predicting none. HSE06's thermodynamic levels in two silicate glasses failed against redox potentials in melts: under 80% of pairs were in order, and changes were worse than predicting none. A melt compensates each charge and these cells don't, and the errors follow the defect's charge, by about 1 eV for each unit.", "definitions": "A level is the Fermi level at which two relaxed charges are equal in energy, whatever barrier lies between them. A vertical level keeps the atoms of its first charge, and has no attraction between electron and hole. Each method's edges are its own highest filled and lowest empty levels of the same cell with nothing added. They can be tail states, and they and the film's own traps can lie on the miscoordinated atoms that a fast quench leaves. U is the level at which a charge gains an electron less that at which it loses one. It is given only at sites where every carrier is on or beside the defect, and the spin on the Li changes in both steps with no bond between anions made or broken, so its mean needn't be the difference of the mean levels. A carrier counts as spread if under about half of it lies in a sphere of 15 atoms' volume. So small a cell can't hold a shallow, hydrogen-like state. A state with no unpaired electron is spin-restricted. Each method has its own state of each charge, which is the lowest that it found, except that one with a spread carrier has to be 0.7 eV lower to count, and one with a carrier trapped elsewhere 0.5 eV. Charges that weren't tried can be lower, as the film itself can trap further carriers. A bond is any contact within 0.45 Å of the covalent radii's sum that no third atom bridges at over 80°. Formation energies have the Fermi level at the method's own valence edge, and exchange atoms with bcc Li. They leave out what the glass itself gained, where undoing the defect shows a gain. If the Li held all the change, its formal valence would be the charge. An atom's spin or share is that in its Voronoi cell.", "charges_tried": ["+1", "0"], "site": "6 of 6", "place_angstrom": [9.76, 8.55, 2.6], "the_host_cells_atoms_by_number_of_bonds_in_r2scan": {"O": {"2": 3, "3": 46, "4": 23}, "Zr": {"5": 1, "6": 15, "7": 19, "8": 1}}, "structure_before_relaxing_made_from_the_r2scan_host": {"lattice_angstrom": [[10.994, 0.081, 0.074], [0.081, 10.905, 0.126], [0.074, 0.126, 11.398]], "positions_angstrom": {"O1": [4.86, 6.27, 2.72], "O2": [1.33, 9.78, 9.16], "O3": [1.56, 4.63, 2.19], "O4": [8.63, 9.08, 5.44], "O5": [1.15, 8.59, 0.86], "O6": [3.17, 3.55, 7.18], "O7": [1.29, 1.63, 1.76], "O8": [3.25, 0.79, 4.55], "O9": [8.78, 1.88, 11.35], "O10": [1.94, 6.89, 8.3], "O11": [4.23, 0.2, 7.14], "O12": [4.74, 4.0, 4.58], "O13": [1.36, 8.25, 5.72], "O14": [10.68, 7.02, 3.38], "O15": [9.12, 9.49, 0.29], "O16": [6.85, 5.17, 5.95], "O17": [9.93, 2.84, 2.06], "O18": [4.96, 5.86, 8.53], "O19": [7.55, 9.6, 9.31], "O20": [2.74, 5.62, 5.71], "O21": [7.05, 10.8, 6.62], "O22": [7.15, 7.21, 10.56], "O23": [6.08, 8.7, 4.34], "O24": [2.41, 1.27, 8.63], "O25": [8.53, 10.79, 3.04], "O26": [8.61, 3.41, 7.22], "O27": [5.68, 0.13, 3.44], "O28": [7.58, 5.42, 1.07], "O29": [0.25, 1.06, 4.26], "O30": [7.29, 3.99, 10.38], "O31": [9.87, 10.48, 9.27], "O32": [3.7, 9.11, 5.3], "O33": [3.99, 8.4, 8.26], "O34": [10.1, 6.32, 1.08], "O35": [4.88, 6.81, 5.82], "O36": [9.74, 4.17, 11.08], "O37": [2.22, 6.03, 0.09], "O38": [5.79, 3.35, 7.77], "O39": [5.4, 1.76, 5.48], "O40": [8.26, 4.4, 3.23], "O41": [3.13, 10.69, 11.05], "O42": [10.56, 3.95, 4.82], "O43": [4.65, 7.76, 10.76], "O44": [3.84, 3.52, 2.21], "O45": [0.65, 4.57, 8.17], "O46": [1.56, 3.14, 10.99], "O47": [7.77, 1.54, 8.84], "O48": [0.28, 0.12, 0.01], "O49": [0.97, 2.34, 6.91], "O50": [8.19, 2.13, 5.07], "O51": [9.76, 0.25, 6.69], "O52": [10.43, 7.45, 10.1], "O53": [6.68, 10.76, 0.66], "O54": [9.17, 5.47, 8.89], "O55": [4.88, 5.27, 11.4], "O56": [10.93, 6.08, 6.26], "O57": [7.51, 7.74, 2.2], "O58": [3.2, 4.48, 9.71], "O59": [2.13, 3.36, 4.54], "O60": [9.99, 8.19, 7.39], "O61": [2.49, 6.91, 3.2], "O62": [8.65, 6.5, 4.8], "O63": [4.62, 2.54, 10.69], "O64": [10.85, 9.64, 4.29], "O65": [10.77, 2.22, 9.39], "O66": [2.59, 9.57, 2.97], "O67": [6.43, 2.47, 2.07], "O68": [5.2, 10.3, 9.78], "O69": [3.85, 0.82, 1.68], "O70": [1.78, 10.8, 6.7], "O71": [5.13, 8.7, 1.71], "O72": [6.96, 8.06, 7.41], "Zr73": [1.81, 3.17, 8.94], "Zr74": [4.86, 4.76, 6.45], "Zr75": [8.81, 6.31, 2.68], "Zr76": [0.59, 2.77, 3.28], "Zr77": [10.78, 2.15, 0.3], "Zr78": [8.27, 11.0, 10.63], "Zr79": [2.06, 10.68, 1.35], "Zr80": [8.59, 9.63, 7.56], "Zr81": [4.85, 0.69, 11.36], "Zr82": [5.99, 8.37, 9.26], "Zr83": [1.09, 4.3, 6.12], "Zr84": [8.92, 3.3, 9.26], "Zr85": [1.01, 6.73, 1.73], "Zr86": [5.31, 10.55, 5.5], "Zr87": [2.97, 1.64, 6.38], "Zr88": [1.74, 10.13, 4.79], "Zr89": [10.83, 6.56, 8.28], "Zr90": [9.38, 0.24, 4.6], "Zr91": [4.16, 8.17, 3.35], "Zr92": [8.58, 4.17, 5.24], "Zr93": [4.9, 2.08, 3.3], "Zr94": [6.91, 7.29, 5.61], "Zr95": [7.09, 1.93, 6.89], "Zr96": [8.93, 6.11, 10.81], "Zr97": [6.99, 9.75, 2.47], "Zr98": [0.28, 0.51, 7.99], "Zr99": [10.95, 9.33, 10.79], "Zr100": [10.35, 7.87, 5.25], "Zr101": [8.01, 3.36, 1.32], "Zr102": [3.33, 10.3, 8.94], "Zr103": [2.94, 4.11, 0.49], "Zr104": [3.01, 7.53, 6.56], "Zr105": [3.26, 4.99, 3.58], "Zr106": [5.44, 4.09, 9.67], "Zr107": [3.37, 6.56, 9.74], "Zr108": [5.81, 6.78, 0.9], "Li109": [9.76, 8.55, 2.6]}}, "gap_in_hse06_ev": 5.24, "gap_in_r2scan_ev": 4.07, "levels": [{"charges": "+1/0", "above_valence_edge_in_hse06_ev": 4.51, "below_conduction_edge_in_hse06_ev": 0.73, "above_valence_edge_in_r2scan_ev": 3.62, "notes_on_hse06": ["Here a carrier lies mainly on the film's atoms beyond the defect's first neighbours at charge 0, in a trap that the film has anyway or that the defect made."]}], "states_in_hse06": [{"charge": "+1", "unpaired_electrons": 0, "lowest_of_the_charges_tried_at_fermi_levels": "below 4.51 eV", "formation_energy_in_r2scan_ev": -4.7, "correction_included_in_hse06_ev": 0.14, "bonds_of_the_added_Li": "O at 1.92, O at 2.00, O at 2.18 Å", "unpaired_electrons_tried_in_either_method": [0], "starts": {"HSE06": 1, "r²SCAN": 7}, "largest_force_ev_per_angstrom": 0.049, "relaxed_positions_of_atoms_that_moved_over_0.15_angstrom": {"O5": [1.03, 8.61, 0.94], "O15": [9.26, 9.56, 0.36], "O25": [8.6, 10.58, 3.03], "O63": [4.71, 2.46, 10.6], "Li109": [10.01, 9.58, 2.21]}}, {"charge": "0", "unpaired_electrons": 1, "carriers": "some trapped elsewhere in the film", "lowest_of_the_charges_tried_at_fermi_levels": "above 4.51 eV", "formation_energy_in_r2scan_ev": -1.08, "bonds_of_the_added_Li": "O at 1.92, O at 2.00, O at 2.15 Å", "atoms_with_most_spin": [{"atom": "Zr74", "spin": 0.3, "from_the_added_atom_angstrom": 8.3, "bonds": "O at 2.10, O at 2.13, O at 2.17, O at 2.17, O at 2.20, O at 2.44, O at 2.47 Å"}, {"atom": "Zr104", "spin": 0.26, "from_the_added_atom_angstrom": 6.3, "bonds": "O at 2.05, O at 2.13, O at 2.13, O at 2.16, O at 2.17, O at 2.17 Å"}], "unpaired_electrons_tried_in_either_method": [1], "starts": {"HSE06": 2, "r²SCAN": 13}, "largest_force_ev_per_angstrom": 0.014, "relaxed_positions_of_atoms_that_moved_over_0.15_angstrom": {"O15": [9.26, 9.56, 0.35], "O18": [5.19, 5.92, 8.69], "O20": [2.65, 5.63, 5.6], "O25": [8.59, 10.61, 3.02], "Li109": [10.01, 9.61, 2.2]}}]}